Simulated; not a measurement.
{"formula": "Ti5Sb", "space_group": "P-62m", "property": "plasma frequency and Fermi velocity", "method": {"name": "r²SCAN", "program": "The DFT code and BoltzTraP2 26.3.1", "known_error": "In our tests on 28 metals, its plasma frequencies missed the measured ones by 13% in the median and were mostly too high, most of all in the magnets Fe and FeSn, at 1.7 and 2.6 times the measured."}, "notes": ["BoltzTraP2 interpolated the bands from 168 irreducible k-points. The sums over the Fermi surface are at 300 K, without spin–orbit coupling. The plasma frequency is Drude's, unscreened. All electrons are taken to have one mean free path λ, which isn't calculated. Correlations that make electrons heavier are left out.", "These are the figures of the magnetic order that is given, and can change much with that order."], "caution": "The crystal's structure or ground state is in some doubt; see the notes after the results.", "structure": {"cell": {"a": 5.07, "c": 4.773}, "sites": [["Ti", "2c", "1/3", "2/3", 0], ["Ti", "3g", 0.3192, 0, 0.5], ["Sb", "1a", 0, 0, 0]], "relaxed_in": "r²SCAN", "starting_structure": "a calculated one from the Open Quantum Materials Database"}, "values": {"plasma_frequency_eV": 2.6, "rms_fermi_velocity_1e5_m_per_s": 2.11, "resistivity_times_mean_free_path_1e-16_ohm_m2": 17.6, "lowest_plasma_frequency_eV": 2.23, "highest_plasma_frequency_eV": 3.22, "resistivity_times_mean_free_path_along_best_axis_1e-16_ohm_m2": 11.1, "resistivity_times_mean_free_path_along_worst_axis_1e-16_ohm_m2": 24.8, "spin_polarisation_of_current_percent": 11}, "ground_state": {"method": "r²SCAN", "program": "dft", "energy_above_hull_meV_per_atom": 92, "magnetic_order": "ferrimagnetic"}, "notes_on_the_results": {"notes": ["The plasma frequency is 2.23 eV in the ab plane and 3.22 along c, with a root mean square of 2.60.", "The resistivity times λ is 24.8 × 10⁻¹⁶ Ω m² in the ab plane and 11.1 along c, with a harmonic mean of 17.6.", "The mean plasma frequency is 1.94 eV for the spin of the positive moments and 1.74 eV for the spin of the negative moments, which add in squares. In these sums the two spins have 0.44 and 0.59 states per eV and atom, with root-mean-square velocities of 2.41 and 1.86 × 10⁵ m/s. With one relaxation time, the current's spin polarisation is 11%, in favour of the spin of the positive moments.", "The remaining notes are on the crystal's structure and ground state.", "Another structure of this formula, one from Alexandria in space group Cmmm, lies 65 meV per atom below the crystal.", "DFT often gives a metal weak moments that the real one lacks, so this one's may not be real."]}, "run_times": {"this_property": ["r²SCAN single point with band energies (6 atoms, 1,100 k-points, bands at 72 k-points, spin-polarised): 51 s on 4 vCPUs (Intel Xeon).", "r²SCAN single point with band energies, 2 runs (6 atoms, 1,100 k-points, spin-polarised): 18 s (bands at 168 k-points) and 34 s (bands at 320 k-points) on 16 vCPUs (Intel Xeon).", "BoltzTraP2, band interpolation and Boltzmann transport, 2 runs (6 atoms): 6 s (11 bands, 168 irreducible k-points) and 7 s (12 bands, 72 irreducible k-points) on 4 vCPUs (AMD EPYC).", "Together these used 18 vCPU-minutes."]}}